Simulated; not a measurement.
{"formula": "Pb3O4", "space_group": "P4_2/mbc", "property": "relaxed structure and ground state", "method": {"name": "PBE0", "program": "dft", "in_general": "The crystal is relaxed with density functional theory in a plane-wave PAW code, using PBE0, a hybrid functional with a quarter of exact exchange, with spin. DFT starts from a learned potential's guess (PET-MAD or PET-OMat) where that lies near the starting structure, and from the starting structure too where the guess goes far. A few collinear magnetic orders are tried wherever a moment survives, and the relaxation keeps the starting symmetry unless such an order lowers it. All this is at 0 K, for perfectly ordered crystals, without zero-point energy, spin–orbit coupling, a Hubbard U or long-range dispersion forces. Here r²SCAN relaxes each crystal first and searches its magnetic orders. PBE0 then relaxes it again on a coarser k-mesh, and its energy is corrected to the usual mesh by the change that r²SCAN shows between the two. In HSE06, where we tested it, that leaves an error of about 2 meV per atom in an insulator, and up to 20 in a metal. Where both functionals give a crystal no moments and a gap of over 0.15 eV, and r²SCAN shows that the coarser mesh displaces its structure, that is corrected in the same way.", "caveats": ["PBE0 is meant for wide gaps. In our tests, those that it put under 5 eV were 0.5 eV too wide on average, though ZnO's and AgCl's were a little too narrow.", "Spin–orbit coupling, which is left out, may narrow this gap. In our tests on 186 insulators with lead, pooled over methods from PBE and r²SCAN to hybrids and G₀W₀, it took 0.3 eV off the gap in the median, and up to 1.4."]}, "values": {"volume_Å3_per_atom": 18.85, "density_g_per_cm3": 8.63, "formation_energy_eV_per_atom": -0.991, "band_gap_eV": 2.85, "least_direct_gap_eV": 2.91, "magnetic_order": "none"}, "structure": {"cell": {"a": 8.939, "c": 6.605}, "sites": [["Pb", "4d", 0, 0.5, 0.25], ["Pb", "8h", 0.147, 0.1665, 0], ["O", "8g", 0.3306, 0.8306, 0.25], ["O", "8h", 0.0958, 0.6299, 0]], "relaxed_in": "PBE0", "starting_structure": "a measured one from the Crystallography Open Database", "before_relaxation": {"space_group": "P4_2/mbc", "cell": {"a": 8.811, "c": 6.563}, "sites": [["Pb", "4d", 0, 0.5, 0.25], ["Pb", "8h", 0.14, 0.163, 0], ["O", "8g", 0.329, 0.829, 0.25], ["O", "8h", 0.096, 0.637, 0]]}}, "measured": ["Measured at 293 K: a = 8.811 Å and c = 6.563 Å (Gavarri and Weigel, Journal of Solid State Chemistry, 1975; COD 9012124). The relaxed volume is 3.6% larger. In the measured cell, the relaxed fractional coordinates put every atom within 0.07 Å of its measured place."], "notes_on_the_results": {"notes": ["Relaxed Pb₃O₄: space group P4_2/mbc, 28 atoms in the primitive cell, 18.85 Å³ per atom, 8.63 g/cm³", "Neighbours: Pb1 has 6 O (2 at 2.14 and 4 at 2.19 Å) [PbO₆ octahedron, angles 82 to 99°]. Pb2 has 4 O (2 at 2.22, 1 at 2.32 and 1 at 2.83 Å) [PbO₃ trigonal pyramid]. O1 has 3 Pb (1 at 2.14 and 2 at 2.22 Å). O2 has 4 Pb (2 at 2.19, 1 at 2.32 and 1 at 2.83 Å). The shortest Pb–Pb distance is 3.30 Å.", "Formation energy: −0.991 eV per atom, from fcc Pb (space group Fm-3m) and O₂ molecules.", "Magnetism: no moments.", "r²SCAN had relaxed the crystal to 18.76 Å³ per atom.", "Band gap (PBE0): 2.85 eV, indirect, from M to Γ. The least direct gap is 2.91 eV, at Γ. Spin–orbit coupling, which is left out, may narrow this gap. In our tests on 186 insulators with lead, pooled over methods from PBE and r²SCAN to hybrids and G₀W₀, it took 0.3 eV off the gap in the median, and up to 1.4. On this structure r²SCAN's gap is 1.60 eV, and its least direct gap is 1.67 eV. PBE0 is meant for wide gaps. In our tests, those that it put under 5 eV were 0.5 eV too wide on average, though ZnO's and AgCl's were a little too narrow."]}, "run_times": {"this_calculation": ["r²SCAN single point, 4 runs (28 atoms): from 16 s (72 k-points) to 48 s (16 k-points, spin-polarised) on 4 vCPUs, summing to 1.9 min.", "r²SCAN relaxation (28 atoms, 16 k-points, 5 steps): 46 s on 4 vCPUs (Intel Xeon Platinum 8375C).", "PBE0 relaxation (28 atoms, 3×3×3 k-mesh, 5 steps): 75 s on 16 vCPUs (AMD EPYC).", "r²SCAN single point with band energies, 2 runs (28 atoms, 16 k-points): 7 s (bands at 22 k-points) and 11 s (bands at 59 k-points) on 16 vCPUs (AMD EPYC).", "PBE0 single point (28 atoms, 16 k-points): 22 s on 16 vCPUs (AMD EPYC).", "Together these used 41 vCPU-minutes."]}}